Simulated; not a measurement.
{"formula": "C6H8AgN3O2", "space_group": "P2_1", "property": "effective masses", "method": {"name": "r²SCAN+rVV10 without spin–orbit coupling or phonons, as the bare bands' conductivity masses, averaged over each edge's carriers at 300 K", "program": "The DFT code and BoltzTraP2 26.3.1"}, "notes": ["A carrier's mass is the harmonic mean over directions.", "The distance to the next band is the least at one k-point, among the states within 0.1 eV of the edge.", "Coordinates of k are in the reciprocal axes of the conventional cell.", "The remaining notes are on the crystal's structure and ground state.", "r²SCAN+rVV10 puts Cu's and Ag's filled d levels too high, so such a compound's gap is typically 0.6 to 1.1 eV too narrow, and can close."], "caution": "Some of these results are doubtful; see the notes after them.", "structure": {"cell": {"a": 5.697, "b": 7.334, "c": 9.015, "beta": 104.24}, "sites": [["Ag", "2a", -0.009, 0.0005, 0.2884], ["C", "2a", 0.1663, 0.4404, 0.4079], ["C", "2a", 0.4421, 0.3498, 0.6074], ["C", "2a", 0.4075, 0.9657, 0.119], ["C", "2a", 0.4376, 0.906, 0.9613], ["C", "2a", 0.4614, 0.8011, 0.2286], ["C", "2a", 0.5347, 0.3298, 0.4814], ["O", "2a", 0.2519, 0.8697, 0.8593], ["O", "2a", 0.346, 0.395, 0.0518], ["N", "2a", 0.1635, 0.0396, 0.108], ["N", "2a", 0.211, 0.4205, 0.5586], ["N", "2a", 0.3583, 0.387, 0.3577], ["H", "2a", -0.0015, 0.4862, 0.3331], ["H", "2a", 0.0474, 0.9768, 0.0178], ["H", "2a", 0.1661, 0.1741, 0.0793], ["H", "2a", 0.3672, 0.387, 0.2433], ["H", "2a", 0.2967, 0.7196, 0.213], ["H", "2a", 0.2957, 0.7761, 0.5318], ["H", "2a", 0.4032, 0.215, 0.805], ["H", "2a", 0.4606, 0.5737, 0.839]], "relaxed_in": "r²SCAN+rVV10", "starting_structure": "a measured one from the Crystallography Open Database"}, "values": {"electron_mass_mₑ": 3.3, "electron_masses_by_direction_mₑ": {"along b": 1.8, "at 4° from a": 3.2, "at 4° from the normal to the ab plane": 25}, "electron_density_of_states_mass_mₑ": 4.5, "effective_density_of_conduction_states_at_300_K_per_cm3": 2.4e+20, "conduction_bottom_at": "Γ", "distance_to_the_next_conduction_band_eV": 0.38, "hole_mass_mₑ": 3.6, "hole_masses_by_direction_mₑ": {"along c": 2.1, "normal to the bc plane": 3.3, "along b": 16}, "hole_density_of_states_mass_mₑ": 6.0, "effective_density_of_valence_states_at_300_K_per_cm3": 3.7e+20, "valence_top_at": "zone-boundary point k = (0, 0.5, 0)", "distance_to_the_next_valence_band_eV": 0.0}, "ground_state": {"method": "r²SCAN+rVV10", "program": "dft", "energy_above_hull_meV_per_atom": 181, "magnetic_order": "none"}, "notes_on_the_results": {"notes": ["Two bands meet at the valence top.", "HSE06 puts the valence top at Γ, so the holes' masses may differ from these.", "The remaining notes are on the crystal's structure and ground state.", "Its volume ends 5% smaller than in the measured structure from which it began. The calculation leaves out thermal and zero-point expansion."], "on_the_method": {"known_error": "We have no test on bands as narrow as its electrons' and holes', whose masses depend strongly on the functional, and whose real carriers often hop as small polarons."}}, "run_times": {"this_property": ["r²SCAN+rVV10 single point with band energies, 6 runs (40 atoms, 30 k-points): from 10 s (bands at 2 k-points) to 81 s (bands at 288 k-points) on 16 vCPUs (AMD EPYC), summing to 4.0 min.", "BoltzTraP2, band interpolation and Boltzmann transport (40 atoms, 6 bands, 345 irreducible k-points): 4 s on 4 vCPUs (AMD EPYC).", "Together these used 65 vCPU-minutes."]}}